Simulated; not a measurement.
{"formula": "NdCuW2O8", "space_group": "P-1", "property": "lattice thermal conductivity", "of": {"temperature_K": 300}, "method": {"name": "harmonic phonons by finite displacements in r²SCAN", "program": "Our DFT code for the forces and phonopy 4.13 for the interpolation, with our own scripts for the force constants and sums", "known_error": "In our tests of r²SCAN, 11 of 136 crystals with a measured structure had an imaginary mode, and in 7 crystals whose lowest mode was at 20i to 73i cm⁻¹, VASP's lay within 9 cm⁻¹ of it."}, "notes": ["Wavevectors q are in the reciprocal axes of the conventional cell.", "Our tests of these vibrations against measurement had no crystal with a partly filled 4f shell in the core.", "The values leave out spin–orbit coupling.", "The remaining notes are on the crystal's structure and ground state.", "Nd is calculated as trivalent, with its 4f electrons held in the core, so their moment and levels are left out. Its PAW file is pslibrary's, regenerated with an added f projector that was set by agreement with VASP.", "r²SCAN binds monovalent Cu in oxides too weakly against divalent Cu and the metal, by about 0.1 eV for each Cu atom in our test against measurement. So it makes Cu₂O unstable against CuO and Cu, though the real one is stable.", "r²SCAN puts Cu's and Ag's filled d levels too high, so such a compound's gap is typically 0.8 to 1.5 eV too narrow, and can close.", "The ground state's values with spin–orbit coupling are our DFT code's without it, plus the changes that VASP finds in r²SCAN, since our DFT code can't add it with our PAW files that hold 4f electrons in the core."], "structure": {"cell": {"a": 4.984, "b": 6.048, "c": 6.256, "alpha": 109.22, "beta": 92.51, "gamma": 111.18}, "sites": [["Nd", "1a", 0, 0, 0], ["Cu", "1f", 0.5, 0, 0.5], ["W", "2i", 0.2435, 0.4772, 0.6652], ["O", "2i", 0.0266, 0.6879, 0.66], ["O", "2i", 0.0126, 0.2579, 0.7756], ["O", "2i", 0.4641, 0.2976, 0.5224], ["O", "2i", 0.5068, 0.2759, 0.0836]], "relaxed_in": "r²SCAN", "starting_structure": "a calculated one from the Materials Project"}, "values": {"conductivity_W_per_m_K": null}, "ground_state": {"method": "r²SCAN", "program": "our DFT code", "energy_above_hull_meV_per_atom": 35, "magnetic_order_without_4f_moments": "none"}, "notes_on_the_results": {"notes": ["No conductivity was calculated, since the Boltzmann equation needs every phonon to be real.", "There are imaginary modes at 5 of the 8 wavevectors that were calculated. The lowest calculated mode is 53i cm⁻¹ at q = (1/2, 0, 1/2). It has 60% of its kinetic energy on Nd, 22% on O and 16% on W. So the crystal would distort at 0 K, unless zero-point motion prevents it. Heat can make such a structure stable, which harmonic phonons can't show."]}, "run_times": {"this_property": ["Our DFT code, r²SCAN single point, 178 runs: from 9 s (12 atoms, 192 k-points) to 38 s (24 atoms, 96 k-points) on 16 vCPUs (AMD EPYC), summing to 69 min.", "Our DFT code, r²SCAN DFPT permittivity and Born charges with their ground state (12 atoms, 120 k-points, 288-point k-mesh for the field's response in a reduced basis, 8×8×8 k-mesh for the sum of the electric susceptibility): 3.9 min on 16 vCPUs (AMD EPYC).", "phonopy, phonon spectrum and thermal properties from given force constants (12 atoms): 6 s on 4 vCPUs (AMD EPYC).", "phonopy, phonon density of states from given force constants (12 atoms): 4 s on 4 vCPUs (AMD EPYC).", "Together these used 19 vCPU-hours."]}}